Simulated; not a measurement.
{"formula": "K5NaP2", "space_group": "P6_3/mmc", "property": "orbital make-up of the electronic states", "method": {"name": "r²SCAN+rVV10, with Löwdin's projections of the states", "program": "our DFT code", "known_error": "In our tests on 61 crystals, our DFT code and VASP agreed within 0.05 eV on a centre and 1 point on a share nine times in ten, but another choice of orbitals often changes a share by 10 to 60% of itself, and typically moves a centre by 0.1 eV, or by 0.3 for an early metal's d and 0.7 for a metal's p."}, "notes": ["Our DFT code projects the states on free atoms' orbitals, made orthogonal by Löwdin's method, and our own script averages over energy, so counts and shares are approximate.", "A shell's centre is the mean energy of the middle 80% of its filled states, over all its element's atoms, and its marks are the means around their 10% and 90% points. Its count includes its share of the bonds, so a formally empty shell has one too.", "Energies are from the valence-band top, and states are counted down to −17 eV. A shell may have gaps between its marks, so its centre is a mean and needn't be a level. Weight in a distant band can pull a mark far out, and the centre too.", "The shares of the highest filled and the lowest empty state are means over any states that are degenerate with them. Those within 0.3 eV can differ, since a flatter band nearby can outweigh that state."], "caution": "Some of these results are doubtful; see the notes after them.", "values": {"filled_shells": {"K 3p": {"electrons_per_atom": 6.0, "centre_eV": -14.6, "lower_mark_eV": -15.7, "upper_mark_eV": -14.2}, "P 3p": {"electrons_per_atom": 4.7, "centre_eV": -0.36, "lower_mark_eV": -1.0, "upper_mark_eV": -0.1}}, "shares_within_0.3_eV_of_the_valence_band_top_percent": {"P 3p": 90, "the rest": 10}, "shares_within_0.3_eV_of_the_conduction_band_bottom_percent": {"P 3p": 22, "the rest": 78}, "shares_of_the_highest_filled_state_percent": {"P 3p": 94, "the rest": 6}, "shares_of_the_lowest_empty_state_percent": {"P 3p": 8, "the rest": 92}}, "structure": {"cell": {"a": 5.702, "c": 19.714}, "sites": [["K", "2c", "1/3", "2/3", 0.25], ["K", "4e", 0, 0, 0.1209], ["K", "4f", "1/3", "2/3", 0.0514], ["Na", "2d", "1/3", "2/3", 0.75], ["P", "4f", "1/3", "2/3", 0.6154]], "relaxed_in": "r²SCAN+rVV10", "starting_structure": "a calculated one from the Alexandria database"}, "ground_state": {"method": "r²SCAN+rVV10", "program": "our DFT code", "energy_above_hull_meV_per_atom": 57, "magnetic_order": "none"}, "notes_on_the_results": {"notes": ["The highest energy at which K 3p holds most of the states is −14.18 eV, and the next band begins 6.10 eV above that.", "The rest of the states lies in shells that aren't named, such as most elements' outer s, or in no orbital, as between the atoms. At the conduction-band bottom it is so large that the named shells are a poor description. Most metals' empty p shells aren't projected on, so their neighbours' counts and shares take in part of that weight.", "The remaining notes are on the crystal's structure and ground state.", "In r²SCAN+rVV10, a gap as narrow as this crystal's is often half the real one, or less."]}, "run_times": {"this_property": ["Our DFT code, r²SCAN+rVV10 single point with density of states (16 atoms, 108 k-points, 363-point k-mesh for the density of states): 16 s on 16 vCPUs (AMD EPYC)."]}}